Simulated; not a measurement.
{"formula": "TlScI4", "space_group": "C2/m", "property": "refractive index and optical absorption", "method": {"name": "r²SCAN+rVV10 by independent particles, moved to HSE06's gap, without excitons, local fields, phonons or spin–orbit coupling", "program": "dft", "known_error": "In our tests on 54 crystals with direct gaps over 1.2 eV, it missed the refractive index measured below the gap by 3% on average, while Abbe numbers were about a quarter too high, and absorption near the edge was often only half the measured."}, "notes": ["Local fields would lower the index and the absorption most for light polarised perpendicular to its layers. In our tests on four layered semiconductors, that index less the one within the layers was 0.2 to 0.6 too high, so a large birefringence may be half the real one, and a small one many times too small or of the wrong sign. If p, d or f levels of Tl and I form a band edge, spin–orbit coupling mixes them, which can brighten a weak or forbidden transition, though not one that parity forbids, and can shrink the spread between polarisations.", "The onsets share the error of HSE06's gap. In our tests on ten halides of Tl or Pb, HSE06 without spin–orbit coupling missed the measured gap by 0.3 eV on average, either way.", "In our tests on five halides of Tl or Pb, HSE06's gap with the coupling was 0.4 to 1.0 eV narrower than the measured one.", "Coordinates of k are in the reciprocal axes of the conventional cell.", "The remaining notes are on the crystal's structure and ground state.", "The gap of a halide in r²SCAN+rVV10 is typically 25 to 35% too narrow, by our tests.", "With spin–orbit coupling a gap in r²SCAN+rVV10 is usually too narrow, so it needn't be nearer the real one than the gap without."], "caution": "Some of these results are doubtful; see the notes after them.", "values": {"refractive_index_at_long_wavelengths": 2.28, "electronic_permittivity": 5.18, "refractive_index_at_589_nm": 2.47, "refractive_index_at_589_nm_by_polarisation": {"nearly perpendicular to the bc plane": 2.33, "along b": 2.42, "at 3° from c": 2.65}, "birefringence_at_long_wavelengths": 0.201, "birefringence_at_589_nm": 0.317, "abbe_number": null, "onset_of_direct_absorption_at_1_per_μm_eV": 2.5, "onset_above_band_gap_eV": 0.56, "onset_of_direct_absorption_at_10_per_μm_eV": 3.06, "direct_absorption_at_589_nm_per_μm": 0.041, "efficiency_of_an_ideal_solar_cell_0.5_μm_thick_by_direct_absorption_percent": 10.3}, "structure": {"cell": {"a": 13.691, "b": 4.237, "c": 8.515, "beta": 104.94}, "sites": [["Tl", "2a", 0, 0, 0], ["Sc", "2d", 0, 0.5, 0.5], ["I", "4i", 0.1219, 0, 0.4065], ["I", "4i", 0.3644, 0, 0.1844]], "relaxed_in": "r²SCAN+rVV10", "starting_structure": "a calculated one from the Alexandria database"}, "ground_state": {"method": "r²SCAN+rVV10", "program": "dft", "energy_above_hull_meV_per_atom": 46, "magnetic_order": "none"}, "notes_on_the_results": {"notes": ["Every transition is moved up by 0.63 eV, which makes the least direct gap 2.10 eV, as in HSE06. The band gap in HSE06 is 1.94 eV, and without phonons nothing is absorbed between the two.", "The transition across r²SCAN+rVV10's least direct gap, at the zone-boundary point k = (0, 0, 0.5), is weak: its Kane energy 2|p|²/m is 0.06 eV, as a mean over polarisations. The first transition at that point whose mean Kane energy is 1 eV or more lies 0.75 eV higher.", "Direct absorption that is under 1 per μm, but can still matter in a thick piece, begins at the least direct gap of 2.10 eV.", "Some polarisation reaches 1 per μm at 2.40 eV, and at 2.85 eV all of them do, a spread of 0.45 eV. The first polarisation lies along b and the last at 32° from a, 90° apart. In between, the strongest absorption falls back to 1.7 per μm, at 2.76 eV.", "Up to 9 eV, the mean ε₂, smoothed by 0.1 eV, has peaks of 5.2 at 3.3 eV, 3.8 at 4.0 eV and 7.6 at 5.7 eV.", "Light of 589 nm lies above the direct gap, so the index there is the real part of a complex one, which we haven't tested and which can change fast with the wavelength. The mean index rises by 0.2125 from 656 to 486 nm, for an Abbe number of 6.9, which doesn't count, since the crystal absorbs at or near those wavelengths.", "Sunlight (AM1.5G) offers 15.9 mA/cm² above the band gap of 1.94 eV, of which a film 500 nm thick on a mirror, with no reflection at its front, absorbs 6.9 by direct transitions. With only the radiative loss of a perfect absorber with that gap, a film's efficiency would be 10.3%.", "Spin–orbit coupling, which is left out, narrows the least direct gap by 0.17 eV, and may move the onsets by as much. The absorption at 589 nm could then be much stronger."]}, "run_times": {"this_property": ["HSE06 single point with band energies (6 atoms, 80 k-points, bands at 5 k-points): 39 s on 16 vCPUs (Intel Xeon).", "r²SCAN+rVV10 single point with independent-particle optics (6 atoms, 80 k-points, 92 bands, k·p interpolation between the k-points): 59 s on 4 vCPUs (Intel Xeon).", "r²SCAN+rVV10 single point with independent-particle optics (6 atoms, 80 k-points, 1 k-point for the optics, 17 empty bands): 35 s on 4 vCPUs (Intel Xeon).", "Together these used 17 vCPU-minutes."]}}